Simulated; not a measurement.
{"series": "On LaCl₃(10-10), one La atom takes 3 of an anionic ligand in exchange for the surface's halide", "what_changes": "the ligand", "about": "These values are gathered from the members' own records, and the series may have further members that aren't given here. A pair of members is compared in the methods that have both. The methods disagree on it if two put it in opposite orders, each by more than any stated margin, and it's otherwise too close to tell if one is within that margin. Signs are counted likewise. A percentage is null where the mean size is within the margin. Agreement between methods doesn't show that they're right.", "quantities": [{"quantity": "the energy to take up the last ligand from its acid, in eV", "methods_and_checks": ["A model of a step in thermal atomic layer etching. Materials and reagents are varied systematically, so this pair needn't be a known or workable etch. Each value is the energy of its equation's right side less the left, so a large positive one is a very unfavourable step. What isn't in square brackets is a gas. Each gas is the one written molecule, though some would condense or form dimers, as those of Al and Ga do strongly. Plane-wave PAW DFT, with no zero-point terms. Learned potentials proposed the structures, r²SCAN+rVV10 converged them, and any other method is a single point on those. RPBE has no dispersion term, so can put a state that dispersion binds, as it does a large adsorbed molecule, far too high. This sort missed our check against the temperatures at which chlorosilanes and TiCl₄ begin to etch fluoride powders, which tests only an order. Over 17 cases, the energy of an atom's whole removal from one flat face in r²SCAN+rVV10 put 28 of 38 like pairs (74%) in the measured order, where the mark was 75% and chance gives 50%. Those cases rest on seven slabs, and no other ligand or sort of surface was tested. With two or more ligands on the atom, one search alone can miss a far lower form. "], "members": [{"member": "Br", "note": "[La with 2 Br] + HBr → [La with 3 Br] + HCl.", "r²SCAN+rVV10": -0.02, "HSE06-D3(BJ)": -0.1, "rev-vdW-DF2": 0.0, "RPBE": 0.05, "ωB97M-V": -0.03}, {"member": "CF₃COO", "note": "[La with 2 CF₃COO] + CF₃COOH → [La with 3 CF₃COO] + HCl.", "r²SCAN+rVV10": -0.18, "HSE06-D3(BJ)": 0.03, "rev-vdW-DF2": -0.09, "RPBE": 0.52, "ωB97M-V": -0.2}, {"member": "CH₃", "note": "[La with 2 CH₃] + CH₄ → [La with 3 CH₃] + HCl. With 2 CH₃, a form with a ligand on a neighbouring atom may lie lower. With 3 CH₃, a form with a ligand on a neighbouring atom may lie lower.", "r²SCAN+rVV10": 3.47, "HSE06-D3(BJ)": 3.43, "rev-vdW-DF2": 3.36, "RPBE": 3.35, "ωB97M-V": 3.45}, {"member": "CH₃COO", "note": "[La with 2 CH₃COO] + CH₃COOH → [La with 3 CH₃COO] + HCl.", "r²SCAN+rVV10": -0.12, "HSE06-D3(BJ)": 0.03, "rev-vdW-DF2": -0.08, "RPBE": 0.51, "ωB97M-V": -0.18}, {"member": "C₂H₅", "note": "[La with 2 C₂H₅] + C₂H₆ → [La with 3 C₂H₅] + HCl. With 2 C₂H₅, a form with a ligand on a neighbouring atom may lie lower. With 3 C₂H₅, a form with a ligand on a neighbouring atom may lie lower. With 3 C₂H₅, a ligand is mainly bonded to a neighbouring La atom.", "r²SCAN+rVV10": 3.34, "HSE06-D3(BJ)": 3.3, "rev-vdW-DF2": 3.22, "RPBE": 3.29, "ωB97M-V": 3.42}, {"member": "H", "note": "[La with 2 H] + H₂ → [La with 3 H] + HCl. With 2 H, a form with a ligand on a neighbouring atom may lie lower. With 2 H, 1 H lies under the surface, and no way there was calculated. So that state's energy isn't that of binding on top. With 3 H, a form with a ligand on a neighbouring atom may lie lower. With 3 H, 2 H lie under the surface, and no way there was calculated. So that state's energy isn't that of binding on top.", "r²SCAN+rVV10": 2.26, "HSE06-D3(BJ)": 2.18, "rev-vdW-DF2": 2.16, "RPBE": 1.64, "ωB97M-V": 2.23}, {"member": "HCOO", "note": "[La with 2 HCOO] + HCOOH → [La with 3 HCOO] + HCl.", "r²SCAN+rVV10": -0.04, "HSE06-D3(BJ)": 0.13, "rev-vdW-DF2": 0.0, "RPBE": 0.32, "ωB97M-V": -0.07}, {"member": "I", "note": "[La with 2 I] + HI → [La with 3 I] + HCl. By a learned potential, the surface with 3 I on its La atom and 3 Cl fewer is metastable by about 0.2 eV.", "r²SCAN+rVV10": 0.16, "HSE06-D3(BJ)": -0.04, "rev-vdW-DF2": 0.18, "RPBE": 0.31, "ωB97M-V": 0.14}, {"member": "Me₂amd", "note": "No reliable value was found."}, {"member": "NH₂", "note": "[La with 2 NH₂] + NH₃ → [La with 3 NH₂] + HCl.", "r²SCAN+rVV10": 1.79, "HSE06-D3(BJ)": 1.82, "rev-vdW-DF2": 1.71, "RPBE": 1.59, "ωB97M-V": 1.82}, {"member": "NMe₂", "note": "[La with 2 NMe₂] + HNMe₂ → [La with 3 NMe₂] + HCl. With 3 NMe₂, a ligand is mainly bonded to a neighbouring La atom. NMe₂ is dimethylamide. By DFT, the surface with 3 NMe₂ on its La atom and 3 Cl fewer is metastable by about 0.4 eV.", "r²SCAN+rVV10": 1.96, "HSE06-D3(BJ)": 1.97, "rev-vdW-DF2": 1.84, "RPBE": 1.93, "ωB97M-V": 2.18}, {"member": "OCH₃", "note": "[La with 2 OCH₃] + CH₃OH → [La with 3 OCH₃] + HCl. With 3 OCH₃, a ligand is mainly bonded to a neighbouring La atom.", "r²SCAN+rVV10": 0.68, "HSE06-D3(BJ)": 0.77, "rev-vdW-DF2": 0.61, "RPBE": 0.78, "ωB97M-V": 0.71}, {"member": "OH", "note": "[La with 2 OH] + H₂O → [La with 3 OH] + HCl. With 2 OH, 1 OH lies under the surface, and no way there was calculated. So that state's energy isn't that of binding on top. With 3 OH, 2 OH lie under the surface, and no way there was calculated. So that state's energy isn't that of binding on top.", "r²SCAN+rVV10": 0.26, "HSE06-D3(BJ)": 0.42, "rev-vdW-DF2": 0.26, "RPBE": 0.15, "ωB97M-V": 0.28}, {"member": "OiPr", "note": "[La with 2 OiPr] + iPrOH → [La with 3 OiPr] + HCl. OiPr is isopropoxide.", "r²SCAN+rVV10": 0.67, "HSE06-D3(BJ)": 0.73, "rev-vdW-DF2": 0.62, "RPBE": 1.13, "ωB97M-V": 0.64}, {"member": "SCH₃", "note": "[La with 2 SCH₃] + CH₃SH → [La with 3 SCH₃] + HCl.", "r²SCAN+rVV10": 0.47, "HSE06-D3(BJ)": 0.31, "rev-vdW-DF2": 0.42, "RPBE": 0.69, "ωB97M-V": 0.48}, {"member": "acac", "note": "[La with 2 acac] + Hacac → [La with 3 acac] + HCl. acac is acetylacetonate.", "r²SCAN+rVV10": 0.24, "HSE06-D3(BJ)": 0.3, "rev-vdW-DF2": 0.26, "RPBE": 1.18, "ωB97M-V": 0.09}, {"member": "acnac", "note": "[La with 2 acnac] + Hacnac → [La with 3 acnac] + HCl. acnac is 4-iminopent-2-en-2-olate. By a learned potential, the surface with 3 acnac on its La atom and 3 Cl fewer is metastable by about 0.5 eV.", "r²SCAN+rVV10": 0.69, "HSE06-D3(BJ)": 0.79, "rev-vdW-DF2": 0.67, "RPBE": 1.22, "ωB97M-V": 0.69}, {"member": "dmae", "note": "[La with 2 dmae] + Hdmae → [La with 3 dmae] + HCl. dmae is 2-dimethylaminoethoxide.", "r²SCAN+rVV10": 0.47, "HSE06-D3(BJ)": 0.57, "rev-vdW-DF2": 0.47, "RPBE": 1.5, "ωB97M-V": 0.38}, {"member": "hfac", "note": "[La with 2 hfac] + Hhfac → [La with 3 hfac] + HCl. With 2 hfac, a ligand is mainly bonded to a neighbouring La atom. hfac is hexafluoroacetylacetonate. By a learned potential, the surface with 3 hfac on its La atom and 3 Cl fewer is metastable by about 0.3 eV.", "r²SCAN+rVV10": 0.19, "HSE06-D3(BJ)": 0.34, "rev-vdW-DF2": 0.27, "RPBE": 1.09, "ωB97M-V": 0.18}, {"member": "tfac", "note": "[La with 2 tfac] + Htfac → [La with 3 tfac] + HCl. With 2 tfac, a ligand is mainly bonded to a neighbouring La atom. tfac is trifluoroacetylacetonate.", "r²SCAN+rVV10": 0.19, "HSE06-D3(BJ)": 0.19, "rev-vdW-DF2": 0.2, "RPBE": 0.98, "ωB97M-V": 0.11}], "agreement": {"margin": 0.03, "all methods but RPBE": {"on_each_member's_sign": {"agree": 14, "disagree": 2, "too_close_to_tell": 3}, "on_each_pair's_order": {"agree": 148, "disagree": 10, "too_close_to_tell": 13}}, "all methods": {"on_each_member's_sign": {"agree": 14, "disagree": 5}, "on_each_pair's_order": {"agree": 132, "disagree": 31, "too_close_to_tell": 8}}, "HSE06-D3(BJ) against r²SCAN+rVV10": {"on_each_member's_sign": {"agree": 14, "disagree": 2, "too_close_to_tell": 3}, "on_each_pair's_order": {"agree": 152, "disagree": 7, "too_close_to_tell": 12}, "mean_difference": 0.0363, "mean_absolute_difference_as_percent_of_the_mean_size": 11.0, "mean_absolute_difference_in_changes_between_members_as_percent_of_their_mean_size": 11.3}, "rev-vdW-DF2 against r²SCAN+rVV10": {"on_each_member's_sign": {"agree": 17, "disagree": 0, "too_close_to_tell": 2}, "on_each_pair's_order": {"agree": 159, "disagree": 0, "too_close_to_tell": 12}, "mean_difference": -0.0211, "mean_absolute_difference_as_percent_of_the_mean_size": 6.0, "mean_absolute_difference_in_changes_between_members_as_percent_of_their_mean_size": 6.5}, "ωB97M-V against r²SCAN+rVV10": {"on_each_member's_sign": {"agree": 18, "disagree": 0, "too_close_to_tell": 1}, "on_each_pair's_order": {"agree": 157, "disagree": 2, "too_close_to_tell": 12}, "mean_difference": -0.00842, "mean_absolute_difference_as_percent_of_the_mean_size": 5.5, "mean_absolute_difference_in_changes_between_members_as_percent_of_their_mean_size": 6.5}, "RPBE against r²SCAN+rVV10": {"on_each_member's_sign": {"agree": 15, "disagree": 3, "too_close_to_tell": 1}, "on_each_pair's_order": {"agree": 137, "disagree": 23, "too_close_to_tell": 11}, "mean_difference": 0.303, "mean_absolute_difference_as_percent_of_the_mean_size": 46.6, "mean_absolute_difference_in_changes_between_members_as_percent_of_their_mean_size": 44.7}}}, {"quantity": "the energy for the atom to leave with its ligands, in eV", "methods_and_checks": ["A model of a step in thermal atomic layer etching. Materials and reagents are varied systematically, so this pair needn't be a known or workable etch. Each value is the energy of its equation's right side less the left, so a large positive one is a very unfavourable step. What isn't in square brackets is a gas. Each gas is the one written molecule, though some would condense or form dimers, as those of Al and Ga do strongly. Plane-wave PAW DFT, with no zero-point terms. Learned potentials proposed the structures, r²SCAN+rVV10 converged them, and any other method is a single point on those. RPBE has no dispersion term, so can put a state that dispersion binds, as it does a large adsorbed molecule, far too high. This sort missed our check against the temperatures at which chlorosilanes and TiCl₄ begin to etch fluoride powders, which tests only an order. Over 17 cases, the energy of an atom's whole removal from one flat face in r²SCAN+rVV10 put 28 of 38 like pairs (74%) in the measured order, where the mark was 75% and chance gives 50%. Those cases rest on seven slabs, and no other ligand or sort of surface was tested. With two or more ligands on the atom, one search alone can miss a far lower form. "], "members": [{"member": "Br", "note": "[La with 3 Br] → [vacancy] + LaBr₃.", "r²SCAN+rVV10": 4.95, "HSE06-D3(BJ)": 5.26, "rev-vdW-DF2": 4.53, "RPBE": 2.12, "ωB97M-V": 5.48}, {"member": "CF₃COO", "note": "[La with 3 CF₃COO] → [vacancy] + La(CF₃COO)₃.", "r²SCAN+rVV10": 5.2, "HSE06-D3(BJ)": 5.04, "rev-vdW-DF2": 4.56, "RPBE": 1.32, "ωB97M-V": 5.65}, {"member": "CH₃", "note": "[La with 3 CH₃] → [vacancy] + La(CH₃)₃. With 3 CH₃, a form with a ligand on a neighbouring atom may lie lower.", "r²SCAN+rVV10": 3.89, "HSE06-D3(BJ)": 3.95, "rev-vdW-DF2": 3.48, "RPBE": 1.15, "ωB97M-V": 4.39}, {"member": "CH₃COO", "note": "[La with 3 CH₃COO] → [vacancy] + La(CH₃COO)₃.", "r²SCAN+rVV10": 5.18, "HSE06-D3(BJ)": 5.2, "rev-vdW-DF2": 4.65, "RPBE": 1.61, "ωB97M-V": 5.69}, {"member": "C₂H₅", "note": "[La with 3 C₂H₅] → [vacancy] + La(C₂H₅)₃. With 3 C₂H₅, a form with a ligand on a neighbouring atom may lie lower. With 3 C₂H₅, a ligand is mainly bonded to a neighbouring La atom.", "r²SCAN+rVV10": 3.97, "HSE06-D3(BJ)": 4.08, "rev-vdW-DF2": 3.6, "RPBE": 1.03, "ωB97M-V": 4.42}, {"member": "H", "note": "[La with 3 H] → [vacancy] + LaH₃. With 3 H, a form with a ligand on a neighbouring atom may lie lower. With 3 H, 2 H lie under the surface, and no way there was calculated. So that state's energy isn't that of binding on top.", "r²SCAN+rVV10": 5.54, "HSE06-D3(BJ)": 5.59, "rev-vdW-DF2": 5.22, "RPBE": 4.17, "ωB97M-V": 5.83}, {"member": "HCOO", "note": "[La with 3 HCOO] → [vacancy] + La(HCOO)₃.", "r²SCAN+rVV10": 5.03, "HSE06-D3(BJ)": 4.99, "rev-vdW-DF2": 4.49, "RPBE": 1.87, "ωB97M-V": 5.48}, {"member": "I", "note": "[La with 3 I] → [vacancy] + LaI₃. By a learned potential, the surface with 3 I on its La atom and 3 Cl fewer is metastable by about 0.2 eV.", "r²SCAN+rVV10": 4.93, "HSE06-D3(BJ)": 5.47, "rev-vdW-DF2": 4.54, "RPBE": 1.96, "ωB97M-V": 5.53}, {"member": "Me₂amd", "note": "No reliable value was found."}, {"member": "NH₂", "note": "[La with 3 NH₂] → [vacancy] + La(NH₂)₃.", "r²SCAN+rVV10": 5.19, "HSE06-D3(BJ)": 5.22, "rev-vdW-DF2": 4.67, "RPBE": 2.58, "ωB97M-V": 5.56}, {"member": "NMe₂", "note": "[La with 3 NMe₂] → [vacancy] + La(NMe₂)₃. With 3 NMe₂, a ligand is mainly bonded to a neighbouring La atom. By DFT, the surface with 3 NMe₂ on its La atom and 3 Cl fewer is metastable by about 0.4 eV.", "r²SCAN+rVV10": 4.38, "HSE06-D3(BJ)": 4.44, "rev-vdW-DF2": 3.93, "RPBE": 1.08, "ωB97M-V": 4.74}, {"member": "OCH₃", "note": "[La with 3 OCH₃] → [vacancy] + La(OCH₃)₃. With 3 OCH₃, a ligand is mainly bonded to a neighbouring La atom.", "r²SCAN+rVV10": 5.12, "HSE06-D3(BJ)": 5.04, "rev-vdW-DF2": 4.58, "RPBE": 1.87, "ωB97M-V": 5.59}, {"member": "OH", "note": "[La with 3 OH] → [vacancy] + La(OH)₃. With 3 OH, 2 OH lie under the surface, and no way there was calculated. So that state's energy isn't that of binding on top.", "r²SCAN+rVV10": 6.1, "HSE06-D3(BJ)": 5.91, "rev-vdW-DF2": 5.43, "RPBE": 3.6, "ωB97M-V": 6.43}, {"member": "OiPr", "note": "[La with 3 OiPr] → [vacancy] + La(OiPr)₃.", "r²SCAN+rVV10": 5.23, "HSE06-D3(BJ)": 5.23, "rev-vdW-DF2": 4.61, "RPBE": 0.79, "ωB97M-V": 5.89}, {"member": "SCH₃", "note": "[La with 3 SCH₃] → [vacancy] + La(SCH₃)₃.", "r²SCAN+rVV10": 6.12, "HSE06-D3(BJ)": 6.65, "rev-vdW-DF2": 5.76, "RPBE": 2.92, "ωB97M-V": 6.7}, {"member": "acac", "note": "[La with 3 acac] → [vacancy] + La(acac)₃.", "r²SCAN+rVV10": 4.37, "HSE06-D3(BJ)": 4.48, "rev-vdW-DF2": 3.88, "RPBE": -0.01, "ωB97M-V": 4.89}, {"member": "acnac", "note": "[La with 3 acnac] → [vacancy] + La(acnac)₃. By a learned potential, the surface with 3 acnac on its La atom and 3 Cl fewer is metastable by about 0.5 eV.", "r²SCAN+rVV10": 4.54, "HSE06-D3(BJ)": 4.62, "rev-vdW-DF2": 4.07, "RPBE": 0.41, "ωB97M-V": 5.04}, {"member": "dmae", "note": "[La with 3 dmae] → [vacancy] + La(dmae)₃.", "r²SCAN+rVV10": 5.13, "HSE06-D3(BJ)": 5.27, "rev-vdW-DF2": 4.6, "RPBE": 0.85, "ωB97M-V": 5.84}, {"member": "hfac", "note": "[La with 3 hfac] → [vacancy] + La(hfac)₃. By a learned potential, the surface with 3 hfac on its La atom and 3 Cl fewer is metastable by about 0.3 eV.", "r²SCAN+rVV10": 3.94, "HSE06-D3(BJ)": 3.59, "rev-vdW-DF2": 3.22, "RPBE": -1.02, "ωB97M-V": 4.31}, {"member": "tfac", "note": "[La with 3 tfac] → [vacancy] + La(tfac)₃.", "r²SCAN+rVV10": 4.15, "HSE06-D3(BJ)": 4.13, "rev-vdW-DF2": 3.6, "RPBE": -0.39, "ωB97M-V": 4.63}], "agreement": {"margin": 0.03, "all methods but RPBE": {"on_each_member's_sign": {"agree": 19, "disagree": 0}, "on_each_pair's_order": {"agree": 134, "disagree": 22, "too_close_to_tell": 15}}, "all methods": {"on_each_member's_sign": {"agree": 16, "disagree": 2, "too_close_to_tell": 1}, "on_each_pair's_order": {"agree": 113, "disagree": 53, "too_close_to_tell": 5}}, "HSE06-D3(BJ) against r²SCAN+rVV10": {"on_each_member's_sign": {"agree": 19, "disagree": 0}, "on_each_pair's_order": {"agree": 140, "disagree": 17, "too_close_to_tell": 14}, "mean_difference": 0.0632, "mean_absolute_difference_as_percent_of_the_mean_size": 3.1, "mean_absolute_difference_in_changes_between_members_as_percent_of_their_mean_size": 30.9}, "rev-vdW-DF2 against r²SCAN+rVV10": {"on_each_member's_sign": {"agree": 19, "disagree": 0}, "on_each_pair's_order": {"agree": 150, "disagree": 6, "too_close_to_tell": 15}, "mean_difference": -0.502, "mean_absolute_difference_as_percent_of_the_mean_size": 10.3, "mean_absolute_difference_in_changes_between_members_as_percent_of_their_mean_size": 16.9}, "ωB97M-V against r²SCAN+rVV10": {"on_each_member's_sign": {"agree": 19, "disagree": 0}, "on_each_pair's_order": {"agree": 151, "disagree": 6, "too_close_to_tell": 14}, "mean_difference": 0.481, "mean_absolute_difference_as_percent_of_the_mean_size": 9.8, "mean_absolute_difference_in_changes_between_members_as_percent_of_their_mean_size": 16.6}, "RPBE against r²SCAN+rVV10": {"on_each_member's_sign": {"agree": 16, "disagree": 2, "too_close_to_tell": 1}, "on_each_pair's_order": {"agree": 121, "disagree": 40, "too_close_to_tell": 10}, "mean_difference": -3.42, "mean_absolute_difference_as_percent_of_the_mean_size": 70.0, "mean_absolute_difference_in_changes_between_members_as_percent_of_their_mean_size": 134.4}}}, {"quantity": "the energy of the whole removal from this site, in eV", "methods_and_checks": ["A model of a step in thermal atomic layer etching. Materials and reagents are varied systematically, so this pair needn't be a known or workable etch. Each value is the energy of its equation's right side less the left, so a large positive one is a very unfavourable step. What isn't in square brackets is a gas. Each gas is the one written molecule, though some would condense or form dimers, as those of Al and Ga do strongly. Plane-wave PAW DFT, with no zero-point terms. Learned potentials proposed the structures, r²SCAN+rVV10 converged them, and any other method is a single point on those. RPBE has no dispersion term, so can put a state that dispersion binds, as it does a large adsorbed molecule, far too high. This sort missed our check against the temperatures at which chlorosilanes and TiCl₄ begin to etch fluoride powders, which tests only an order. Over 17 cases, the energy of an atom's whole removal from one flat face in r²SCAN+rVV10 put 28 of 38 like pairs (74%) in the measured order, where the mark was 75% and chance gives 50%. Those cases rest on seven slabs, and no other ligand or sort of surface was tested. With two or more ligands on the atom, one search alone can miss a far lower form. "], "members": [{"member": "Br", "note": "[surface] + 3 HBr → [vacancy] + LaBr₃ + 3 HCl.", "r²SCAN+rVV10": 4.75, "HSE06-D3(BJ)": 4.88, "rev-vdW-DF2": 4.39, "RPBE": 2.08, "ωB97M-V": 5.28}, {"member": "CF₃COO", "note": "[surface] + 3 CF₃COOH → [vacancy] + La(CF₃COO)₃ + 3 HCl.", "r²SCAN+rVV10": 4.41, "HSE06-D3(BJ)": 4.71, "rev-vdW-DF2": 3.96, "RPBE": 2.02, "ωB97M-V": 4.82}, {"member": "CH₃", "note": "[surface] + 3 CH₄ → [vacancy] + La(CH₃)₃ + 3 HCl.", "r²SCAN+rVV10": 13.36, "HSE06-D3(BJ)": 13.35, "rev-vdW-DF2": 12.61, "RPBE": 10.26, "ωB97M-V": 13.8}, {"member": "CH₃COO", "note": "[surface] + 3 CH₃COOH → [vacancy] + La(CH₃COO)₃ + 3 HCl.", "r²SCAN+rVV10": 4.5, "HSE06-D3(BJ)": 4.79, "rev-vdW-DF2": 4.03, "RPBE": 2.12, "ωB97M-V": 4.9}, {"member": "C₂H₅", "note": "[surface] + 3 C₂H₆ → [vacancy] + La(C₂H₅)₃ + 3 HCl.", "r²SCAN+rVV10": 13.12, "HSE06-D3(BJ)": 13.19, "rev-vdW-DF2": 12.43, "RPBE": 10.35, "ωB97M-V": 13.66}, {"member": "H", "note": "[surface] + 3 H₂ → [vacancy] + LaH₃ + 3 HCl.", "r²SCAN+rVV10": 12.45, "HSE06-D3(BJ)": 12.28, "rev-vdW-DF2": 11.83, "RPBE": 9.25, "ωB97M-V": 12.66}, {"member": "HCOO", "note": "[surface] + 3 HCOOH → [vacancy] + La(HCOO)₃ + 3 HCl.", "r²SCAN+rVV10": 4.57, "HSE06-D3(BJ)": 4.88, "rev-vdW-DF2": 4.12, "RPBE": 2.18, "ωB97M-V": 4.98}, {"member": "I", "note": "[surface] + 3 HI → [vacancy] + LaI₃ + 3 HCl.", "r²SCAN+rVV10": 5.0, "HSE06-D3(BJ)": 5.06, "rev-vdW-DF2": 4.7, "RPBE": 2.37, "ωB97M-V": 5.56}, {"member": "Me₂amd", "note": "[surface] + 3 H(Me₂amd) → [vacancy] + La(Me₂amd)₃ + 3 HCl.", "r²SCAN+rVV10": 6.57, "HSE06-D3(BJ)": 6.67, "rev-vdW-DF2": 6.0, "RPBE": 4.23, "ωB97M-V": 6.96}, {"member": "NH₂", "note": "[surface] + 3 NH₃ → [vacancy] + La(NH₂)₃ + 3 HCl.", "r²SCAN+rVV10": 9.56, "HSE06-D3(BJ)": 9.67, "rev-vdW-DF2": 8.84, "RPBE": 6.58, "ωB97M-V": 9.95}, {"member": "NMe₂", "note": "[surface] + 3 HNMe₂ → [vacancy] + La(NMe₂)₃ + 3 HCl.", "r²SCAN+rVV10": 9.35, "HSE06-D3(BJ)": 9.5, "rev-vdW-DF2": 8.62, "RPBE": 6.66, "ωB97M-V": 9.94}, {"member": "OCH₃", "note": "[surface] + 3 CH₃OH → [vacancy] + La(OCH₃)₃ + 3 HCl.", "r²SCAN+rVV10": 6.76, "HSE06-D3(BJ)": 7.01, "rev-vdW-DF2": 6.05, "RPBE": 3.93, "ωB97M-V": 7.26}, {"member": "OH", "note": "[surface] + 3 H₂O → [vacancy] + La(OH)₃ + 3 HCl.", "r²SCAN+rVV10": 6.98, "HSE06-D3(BJ)": 7.24, "rev-vdW-DF2": 6.28, "RPBE": 4.12, "ωB97M-V": 7.38}, {"member": "OiPr", "note": "[surface] + 3 iPrOH → [vacancy] + La(OiPr)₃ + 3 HCl.", "r²SCAN+rVV10": 6.72, "HSE06-D3(BJ)": 6.91, "rev-vdW-DF2": 5.99, "RPBE": 4.03, "ωB97M-V": 7.21}, {"member": "SCH₃", "note": "[surface] + 3 CH₃SH → [vacancy] + La(SCH₃)₃ + 3 HCl.", "r²SCAN+rVV10": 7.46, "HSE06-D3(BJ)": 7.58, "rev-vdW-DF2": 6.98, "RPBE": 4.89, "ωB97M-V": 8.1}, {"member": "acac", "note": "[surface] + 3 Hacac → [vacancy] + La(acac)₃ + 3 HCl.", "r²SCAN+rVV10": 4.14, "HSE06-D3(BJ)": 4.34, "rev-vdW-DF2": 3.72, "RPBE": 1.86, "ωB97M-V": 4.31}, {"member": "acnac", "note": "[surface] + 3 Hacnac → [vacancy] + La(acnac)₃ + 3 HCl.", "r²SCAN+rVV10": 5.29, "HSE06-D3(BJ)": 5.47, "rev-vdW-DF2": 4.84, "RPBE": 3.09, "ωB97M-V": 5.53}, {"member": "dmae", "note": "[surface] + 3 Hdmae → [vacancy] + La(dmae)₃ + 3 HCl.", "r²SCAN+rVV10": 5.35, "HSE06-D3(BJ)": 5.65, "rev-vdW-DF2": 4.78, "RPBE": 3.53, "ωB97M-V": 5.78}, {"member": "hfac", "note": "[surface] + 3 Hhfac → [vacancy] + La(hfac)₃ + 3 HCl.", "r²SCAN+rVV10": 3.6, "HSE06-D3(BJ)": 3.83, "rev-vdW-DF2": 3.21, "RPBE": 1.38, "ωB97M-V": 3.85}, {"member": "tfac", "note": "[surface] + 3 Htfac → [vacancy] + La(tfac)₃ + 3 HCl.", "r²SCAN+rVV10": 3.92, "HSE06-D3(BJ)": 4.11, "rev-vdW-DF2": 3.52, "RPBE": 1.68, "ωB97M-V": 4.07}], "agreement": {"margin": 0.03, "all methods but RPBE": {"on_each_member's_sign": {"agree": 20, "disagree": 0}, "on_each_pair's_order": {"agree": 185, "disagree": 1, "too_close_to_tell": 4}}, "all methods": {"on_each_member's_sign": {"agree": 20, "disagree": 0}, "on_each_pair's_order": {"agree": 180, "disagree": 9, "too_close_to_tell": 1}}, "HSE06-D3(BJ) against r²SCAN+rVV10": {"on_each_member's_sign": {"agree": 20, "disagree": 0}, "on_each_pair's_order": {"agree": 189, "disagree": 0, "too_close_to_tell": 1}, "mean_difference": 0.163, "mean_absolute_difference_as_percent_of_the_mean_size": 2.6, "mean_absolute_difference_in_changes_between_members_as_percent_of_their_mean_size": 3.9}, "rev-vdW-DF2 against r²SCAN+rVV10": {"on_each_member's_sign": {"agree": 20, "disagree": 0}, "on_each_pair's_order": {"agree": 188, "disagree": 1, "too_close_to_tell": 1}, "mean_difference": -0.548, "mean_absolute_difference_as_percent_of_the_mean_size": 8.0, "mean_absolute_difference_in_changes_between_members_as_percent_of_their_mean_size": 5.1}, "ωB97M-V against r²SCAN+rVV10": {"on_each_member's_sign": {"agree": 20, "disagree": 0}, "on_each_pair's_order": {"agree": 188, "disagree": 0, "too_close_to_tell": 2}, "mean_difference": 0.407, "mean_absolute_difference_as_percent_of_the_mean_size": 5.9, "mean_absolute_difference_in_changes_between_members_as_percent_of_their_mean_size": 4.8}, "RPBE against r²SCAN+rVV10": {"on_each_member's_sign": {"agree": 20, "disagree": 0}, "on_each_pair's_order": {"agree": 182, "disagree": 8}, "mean_difference": -2.56, "mean_absolute_difference_as_percent_of_the_mean_size": 37.2, "mean_absolute_difference_in_changes_between_members_as_percent_of_their_mean_size": 11.7}}}, {"quantity": "the energy of the whole removal from the bulk crystal, in eV", "methods_and_checks": ["A model of a step in thermal atomic layer etching. Materials and reagents are varied systematically, so this pair needn't be a known or workable etch. Each value is the energy of its equation's right side less the left, so a large positive one is a very unfavourable step. What isn't in square brackets is a gas. Each gas is the one written molecule, though some would condense or form dimers, as those of Al and Ga do strongly. Plane-wave PAW DFT, with no zero-point terms. Learned potentials proposed the structures, r²SCAN+rVV10 converged them, and any other method is a single point on those. RPBE has no dispersion term, so can put a state that dispersion binds, as it does a large adsorbed molecule, far too high. This sort missed our check against the temperatures at which chlorosilanes and TiCl₄ begin to etch fluoride powders, which tests only an order. Over 17 cases, the energy of an atom's whole removal from one flat face in r²SCAN+rVV10 put 28 of 38 like pairs (74%) in the measured order, where the mark was 75% and chance gives 50%. Those cases rest on seven slabs, and no other ligand or sort of surface was tested. With two or more ligands on the atom, one search alone can miss a far lower form. "], "members": [{"member": "Br", "note": "[La's share of the crystal] + 3 HBr → LaBr₃ + 3 HCl.", "r²SCAN+rVV10": 3.31, "HSE06-D3(BJ)": 3.43, "rev-vdW-DF2": 3.07, "RPBE": 1.37, "ωB97M-V": 3.63}, {"member": "CF₃COO", "note": "[La's share of the crystal] + 3 CF₃COOH → La(CF₃COO)₃ + 3 HCl.", "r²SCAN+rVV10": 2.97, "HSE06-D3(BJ)": 3.26, "rev-vdW-DF2": 2.64, "RPBE": 1.3, "ωB97M-V": 3.18}, {"member": "CH₃", "note": "[La's share of the crystal] + 3 CH₄ → La(CH₃)₃ + 3 HCl.", "r²SCAN+rVV10": 11.92, "HSE06-D3(BJ)": 11.9, "rev-vdW-DF2": 11.29, "RPBE": 9.55, "ωB97M-V": 12.16}, {"member": "CH₃COO", "note": "[La's share of the crystal] + 3 CH₃COOH → La(CH₃COO)₃ + 3 HCl.", "r²SCAN+rVV10": 3.06, "HSE06-D3(BJ)": 3.34, "rev-vdW-DF2": 2.71, "RPBE": 1.41, "ωB97M-V": 3.26}, {"member": "C₂H₅", "note": "[La's share of the crystal] + 3 C₂H₆ → La(C₂H₅)₃ + 3 HCl.", "r²SCAN+rVV10": 11.68, "HSE06-D3(BJ)": 11.74, "rev-vdW-DF2": 11.11, "RPBE": 9.64, "ωB97M-V": 12.02}, {"member": "H", "note": "[La's share of the crystal] + 3 H₂ → LaH₃ + 3 HCl.", "r²SCAN+rVV10": 11.02, "HSE06-D3(BJ)": 10.83, "rev-vdW-DF2": 10.51, "RPBE": 8.54, "ωB97M-V": 11.01}, {"member": "HCOO", "note": "[La's share of the crystal] + 3 HCOOH → La(HCOO)₃ + 3 HCl.", "r²SCAN+rVV10": 3.14, "HSE06-D3(BJ)": 3.43, "rev-vdW-DF2": 2.8, "RPBE": 1.46, "ωB97M-V": 3.34}, {"member": "I", "note": "[La's share of the crystal] + 3 HI → LaI₃ + 3 HCl.", "r²SCAN+rVV10": 3.56, "HSE06-D3(BJ)": 3.61, "rev-vdW-DF2": 3.38, "RPBE": 1.65, "ωB97M-V": 3.91}, {"member": "Me₂amd", "note": "[La's share of the crystal] + 3 H(Me₂amd) → La(Me₂amd)₃ + 3 HCl.", "r²SCAN+rVV10": 5.14, "HSE06-D3(BJ)": 5.22, "rev-vdW-DF2": 4.68, "RPBE": 3.52, "ωB97M-V": 5.32}, {"member": "NH₂", "note": "[La's share of the crystal] + 3 NH₃ → La(NH₂)₃ + 3 HCl.", "r²SCAN+rVV10": 8.12, "HSE06-D3(BJ)": 8.22, "rev-vdW-DF2": 7.52, "RPBE": 5.87, "ωB97M-V": 8.31}, {"member": "NMe₂", "note": "[La's share of the crystal] + 3 HNMe₂ → La(NMe₂)₃ + 3 HCl.", "r²SCAN+rVV10": 7.91, "HSE06-D3(BJ)": 8.05, "rev-vdW-DF2": 7.3, "RPBE": 5.95, "ωB97M-V": 8.3}, {"member": "OCH₃", "note": "[La's share of the crystal] + 3 CH₃OH → La(OCH₃)₃ + 3 HCl.", "r²SCAN+rVV10": 5.32, "HSE06-D3(BJ)": 5.56, "rev-vdW-DF2": 4.73, "RPBE": 3.22, "ωB97M-V": 5.62}, {"member": "OH", "note": "[La's share of the crystal] + 3 H₂O → La(OH)₃ + 3 HCl.", "r²SCAN+rVV10": 5.54, "HSE06-D3(BJ)": 5.8, "rev-vdW-DF2": 4.96, "RPBE": 3.4, "ωB97M-V": 5.73}, {"member": "OiPr", "note": "[La's share of the crystal] + 3 iPrOH → La(OiPr)₃ + 3 HCl.", "r²SCAN+rVV10": 5.28, "HSE06-D3(BJ)": 5.47, "rev-vdW-DF2": 4.67, "RPBE": 3.31, "ωB97M-V": 5.57}, {"member": "SCH₃", "note": "[La's share of the crystal] + 3 CH₃SH → La(SCH₃)₃ + 3 HCl.", "r²SCAN+rVV10": 6.03, "HSE06-D3(BJ)": 6.13, "rev-vdW-DF2": 5.66, "RPBE": 4.18, "ωB97M-V": 6.45}, {"member": "acac", "note": "[La's share of the crystal] + 3 Hacac → La(acac)₃ + 3 HCl.", "r²SCAN+rVV10": 2.7, "HSE06-D3(BJ)": 2.89, "rev-vdW-DF2": 2.4, "RPBE": 1.15, "ωB97M-V": 2.67}, {"member": "acnac", "note": "[La's share of the crystal] + 3 Hacnac → La(acnac)₃ + 3 HCl.", "r²SCAN+rVV10": 3.85, "HSE06-D3(BJ)": 4.02, "rev-vdW-DF2": 3.52, "RPBE": 2.37, "ωB97M-V": 3.89}, {"member": "dmae", "note": "[La's share of the crystal] + 3 Hdmae → La(dmae)₃ + 3 HCl.", "r²SCAN+rVV10": 3.91, "HSE06-D3(BJ)": 4.21, "rev-vdW-DF2": 3.46, "RPBE": 2.81, "ωB97M-V": 4.13}, {"member": "hfac", "note": "[La's share of the crystal] + 3 Hhfac → La(hfac)₃ + 3 HCl.", "r²SCAN+rVV10": 2.16, "HSE06-D3(BJ)": 2.38, "rev-vdW-DF2": 1.89, "RPBE": 0.67, "ωB97M-V": 2.21}, {"member": "tfac", "note": "[La's share of the crystal] + 3 Htfac → La(tfac)₃ + 3 HCl.", "r²SCAN+rVV10": 2.48, "HSE06-D3(BJ)": 2.66, "rev-vdW-DF2": 2.2, "RPBE": 0.97, "ωB97M-V": 2.43}], "agreement": {"margin": 0.03, "all methods but RPBE": {"on_each_member's_sign": {"agree": 20, "disagree": 0}, "on_each_pair's_order": {"agree": 185, "disagree": 1, "too_close_to_tell": 4}}, "all methods": {"on_each_member's_sign": {"agree": 20, "disagree": 0}, "on_each_pair's_order": {"agree": 180, "disagree": 9, "too_close_to_tell": 1}}, "HSE06-D3(BJ) against r²SCAN+rVV10": {"on_each_member's_sign": {"agree": 20, "disagree": 0}, "on_each_pair's_order": {"agree": 189, "disagree": 0, "too_close_to_tell": 1}, "mean_difference": 0.153, "mean_absolute_difference_as_percent_of_the_mean_size": 3.2, "mean_absolute_difference_in_changes_between_members_as_percent_of_their_mean_size": 4.0}, "rev-vdW-DF2 against r²SCAN+rVV10": {"on_each_member's_sign": {"agree": 20, "disagree": 0}, "on_each_pair's_order": {"agree": 188, "disagree": 1, "too_close_to_tell": 1}, "mean_difference": -0.43, "mean_absolute_difference_as_percent_of_the_mean_size": 7.9, "mean_absolute_difference_in_changes_between_members_as_percent_of_their_mean_size": 5.1}, "ωB97M-V against r²SCAN+rVV10": {"on_each_member's_sign": {"agree": 20, "disagree": 0}, "on_each_pair's_order": {"agree": 188, "disagree": 0, "too_close_to_tell": 2}, "mean_difference": 0.202, "mean_absolute_difference_as_percent_of_the_mean_size": 3.9, "mean_absolute_difference_in_changes_between_members_as_percent_of_their_mean_size": 4.7}, "RPBE against r²SCAN+rVV10": {"on_each_member's_sign": {"agree": 20, "disagree": 0}, "on_each_pair's_order": {"agree": 182, "disagree": 8}, "mean_difference": -1.84, "mean_absolute_difference_as_percent_of_the_mean_size": 33.7, "mean_absolute_difference_in_changes_between_members_as_percent_of_their_mean_size": 11.7}}}]}